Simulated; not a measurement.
{"formula": "Ru5Ir3", "space_group": "Cmmm", "property": "Mössbauer parameters", "of": {"nucleus": "193Ir"}, "method": {"name": "r²SCAN", "program": "dft", "known_error": "These runs use's own PAW data, which differ from the ground state's."}, "notes": ["Spin–orbit coupling is left out, which can move the gradients at and beside Ir. In our tests it moved some heavy elements' by next to nothing, and Bi's in Bi₂Se₃ by over half."], "caution": "Some of these results are doubtful; see the notes after them.", "structure": {"cell": {"a": 7.606, "b": 7.619, "c": 3.802}, "sites": [["Ru", "2a", 0, 0, 0], ["Ru", "4e", 0.25, 0.25, 0], ["Ru", "4j", 0, 0.2484, 0.5], ["Ir", "2b", 0.5, 0, 0], ["Ir", "4h", 0.2489, 0, 0.5]], "relaxed_in": "r²SCAN", "starting_structure": "a calculated one from the Alexandria database"}, "values": {"sites": {"Ir1": {"isomer_shift_mm_per_s": 0.81, "quadrupole_splitting_mm_per_s": -0.13, "Vzz_1e21_V_per_m2": -0.81, "asymmetry": 0.05, "Vzz_axis": "along a"}, "Ir2": {"isomer_shift_mm_per_s": 0.97, "quadrupole_splitting_mm_per_s": 0.09, "Vzz_1e21_V_per_m2": 0.56, "asymmetry": 0.15, "Vzz_axis": "along b"}}, "mean_isomer_shift_mm_per_s": 0.92}, "ground_state": {"method": "r²SCAN", "program": "dft", "energy_above_hull_meV_per_atom": 51, "magnetic_order": "none"}, "notes_on_the_results": {"notes": ["The parameters are for atoms at rest. Velocities are for the γ ray of 73 keV. The splitting has the sign of eQVzz, for the ground level's tabulated quadrupole moment Q of +751 mb (Stone, IAEA, INDC(NDS)-0833, 2021). A site's number counts its element's sites in the structure's order.", "At Ir1, a coarser mesh of k-points changes the quadrupole splitting by 0.02 mm/s.", "At Ir2, a coarser mesh of k-points changes the quadrupole splitting by 0.01 mm/s.", "By Löwdin's projections in the DFT code, Ir1's d orbitals hold 7.81 electrons, and dxy + dx²−y² − (dxz + dyz)/2 − dz² is +0.01, with z along the axis of Vzz; Ir2's d orbitals hold 7.80 electrons, and dxy + dx²−y² − (dxz + dyz)/2 − dz² is 0.00, with z along the axis of Vzz. These counts move charge from anions to cations, so they compare only between sites with like neighbours, and to about 0.03 electron. A positive imbalance makes Vzz more positive, but uneven p orbitals, which aren't counted, often outweigh it.", "The isomer shift is against Ir metal, from the density at the nucleus by a straight line that is fitted to the measured shifts of 7 sites. So few sites make the known error itself unsure, and five of them are complex ions, which we calculated in salts of our own choice."]}, "run_times": {"this_property": ["r²SCAN single point with electric field gradients (8 atoms, 3,564 k-points): 2.4 min on 4 vCPUs (Intel Xeon).", "r²SCAN single point with electric field gradients on a coarser k-mesh as a check (8 atoms, 1,728 k-points): 45 s on 4 vCPUs (Intel Xeon).", "r²SCAN single point (8 atoms, 800 k-points): 44 s on 4 vCPUs (Intel Xeon).", "Together these used 15 vCPU-minutes."]}}